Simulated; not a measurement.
{"formula": "CoRh6Ir", "space_group": "P4/mmm", "property": "Bader charges", "method": {"name": "r²SCAN, with Bader's analysis of the density", "program": "our DFT code", "known_error": "In our tests on over 100 crystals, our DFT code's and VASP's mean charges of an element differed by 0.01 e in the median, and by about 0.3 e at most, in perchlorates, where our DFT code's match a calculation with all the electrons."}, "notes": ["A Bader charge is not an oxidation state: in a salt it's usually smaller, and in an alloy it also counts how the atoms share the space.", "Our own script averages the atoms' charges, and gives any maximum of the density on a bond between two like atoms of a non-metal or metalloid to those atoms.", "Electrons between the atoms, as in an electride, count as an atom's unless the density has a maximum there.", "The values leave out spin–orbit coupling.", "The remaining notes are on the crystal's structure and ground state.", "r²SCAN puts the magnetic metals Cr, Fe and Co too low in energy beside many of their compounds, so one that has been made can seem unstable, most of all where that element is among its competing phases.", "A non-collinear magnetic order, of which none was calculated, may be lower.", "r²SCAN can give a metal moments that are too large, or that the real one lacks, and can choose the wrong order."], "structure": {"cell": {"a": 5.357, "c": 3.771}, "sites": [["Co", "1a", 0, 0, 0], ["Rh", "2f", 0, 0.5, 0], ["Rh", "4k", 0.2486, 0.2486, 0.5], ["Ir", "1c", 0.5, 0.5, 0]], "relaxed_in": "r²SCAN", "starting_structure": "a calculated one from the Alexandria database"}, "values": {"mean_charges_e": {"Co": 0.48, "Rh": -0.06, "Ir": -0.14}, "mean_basin_volumes_Å3": {"Co": 10.3, "Rh": 13.8, "Ir": 15.1}}, "ground_state": {"method": "r²SCAN", "program": "our DFT code", "energy_above_hull_meV_per_atom": 21, "magnetic_order": "antiferromagnetic"}, "run_times": {"this_property": ["Our DFT code, r²SCAN single point with Bader charges (16 atoms, 400 k-points, spin-polarised): 72 s on 16 vCPUs (AMD EPYC)."]}}